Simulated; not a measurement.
{"formula": "Na3Ag3MgBr8", "space_group": "R-3m", "property": "orbital make-up of the electronic states", "method": {"name": "r²SCAN+rVV10, with Löwdin's projections of the states", "program": "our DFT code", "known_error": "In our tests on 61 crystals, our DFT code and VASP agreed within 0.05 eV on a centre and 1 point on a share nine times in ten, but another choice of orbitals often changes a share by 10 to 60% of itself, and typically moves a centre by 0.1 eV, or by 0.3 for an early metal's d and 0.7 for a metal's p."}, "notes": ["Our DFT code projects the states on free atoms' orbitals, made orthogonal by Löwdin's method, and our own script averages over energy, so counts and shares are approximate.", "A shell's centre is the mean energy of the middle 80% of its filled states, over all its element's atoms, and its marks are the means around their 10% and 90% points. Its count includes its share of the bonds, so a formally empty shell has one too.", "Energies are from the valence-band top, and states are counted down to −12 eV, or −17 for Br 4p. A shell may have gaps between its marks, so its centre is a mean and needn't be a level. Weight in a distant band can pull a mark far out, and the centre too.", "The shares of the highest filled and the lowest empty state are means over any states that are degenerate with them. Those within 0.3 eV can differ, since a flatter band nearby can outweigh that state.", "These states are calculated without spin–orbit coupling, which would split Br 4p.", "The remaining notes are on the crystal's structure and ground state.", "r²SCAN+rVV10 puts Cu's and Ag's filled d levels too high, so such a compound's gap is typically 1 to 2 eV too narrow, and can close."], "caution": "Some of these results are doubtful; see the notes after them.", "values": {"filled_shells": {"Ag 4d": {"electrons_per_atom": 9.9, "centre_eV": -1.86, "lower_mark_eV": -3.2, "upper_mark_eV": -0.3}, "Br 4p": {"electrons_per_atom": 5.7, "centre_eV": -2.26, "lower_mark_eV": -3.6, "upper_mark_eV": -0.5}}, "shares_within_0.3_eV_of_the_valence_band_top_percent": {"Br 4p": 57, "Ag 4d": 41, "the rest": 1}, "shares_within_0.3_eV_of_the_conduction_band_bottom_percent": {"Br 4p": 5, "the rest": 94}, "shares_of_the_highest_filled_state_percent": {"Br 4p": 59, "Ag 4d": 40, "the rest": 1}, "shares_of_the_lowest_empty_state_percent": {"Br 4p": 2, "the rest": 98}}, "structure": {"cell": {"a": 8.159, "c": 20.167}, "sites": [["Na", "9d", 0.5, 0, 0.5], ["Ag", "9e", 0.5, 0, 0], ["Mg", "3a", 0, 0, 0], ["Br", "6c", 0, 0, 0.2523], ["Br", "18h", 0.157, 0.843, 0.0768]], "relaxed_in": "r²SCAN+rVV10", "starting_structure": "a calculated one from the Alexandria database"}, "ground_state": {"method": "r²SCAN+rVV10", "program": "our DFT code", "energy_above_hull_meV_per_atom": 20, "magnetic_order": "none"}, "notes_on_the_results": {"notes": ["The rest of the states lies in shells that aren't named, such as most elements' outer s, or in no orbital, as between the atoms. At the conduction-band bottom it is so large that the named shells are a poor description. Most metals' empty p shells aren't projected on, so their neighbours' counts and shares take in part of that weight.", "The remaining notes are on the crystal's structure and ground state.", "The crystal's relaxation began in space group C2/m with 15 atoms in the primitive cell, and ended within 0.03 Å of the higher symmetry of space group R-3m."]}, "run_times": {"this_property": ["Our DFT code, r²SCAN+rVV10 single point with density of states (15 atoms, 4×4×4 k-mesh, 9×9×9 k-mesh for the density of states): 57 s on 16 vCPUs (Intel Xeon)."]}}